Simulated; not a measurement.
{"formula": "HfVF6", "space_group": "C2/m", "property": "relaxed structure and formation energy", "method": {"name": "r²SCAN+U (U = 1 eV on V)", "program": "dft", "known_error": "On oxides and halides with a U in our tests, it missed measured formation enthalpies by 0.03 eV per atom and volumes by 1% on average. Its competing phases and elements may have used any of our builds. Put on one zero, their energies agreed within 0.13 meV per atom in nine of ten, but about one magnetic run in fifty ended in another state."}, "notes": ["The values with spin–orbit coupling rest on a further run, with no atom moved and the spins started along c. All the others leave it out.", "The hull is built from a list of measured and predicted phases of these elements, in the same method. Most of those were relaxed by a learned potential and then loosely by DFT, which in a few left the potential's cell as it was.", "The energies of the metals with a U, and of O₂, F₂ and Cl₂, each have a shift that is fitted to measured formation enthalpies.", "In our tests on fluorides of Cr and Co, the method favoured the metal's higher valence by about 0.2 eV per metal atom, which bears on the energy above the hull.", "A label such as F1 counts that element's sites, in the structure's order.", "The formation energy is relative to hcp Hf, V's fitted energy and F₂'s fitted energy.", "Its gap is called direct or indirect in the zone of the magnetic cell, which is twice as large as the crystal's primitive cell and folds its bands.", "In our tests on five chlorides and bromides, the gap in r²SCAN with a U was up to 1.5 eV too narrow. We have tested no fluoride, whose gap may be several eV too narrow.", "r²SCAN+U can choose the wrong magnetic order, or give one to a crystal that really has none."], "structure": {"cell": {"a": 9.853, "b": 5.761, "c": 5.687, "beta": 125.25}, "sites": [["Hf", "2a", 0, 0, 0], ["V", "2d", 0, 0.5, 0.5], ["F", "4i", 0.2454, 0, 0.1891], ["F", "8j", 0.0281, 0.2454, 0.2737]], "relaxed_in": "r²SCAN+U (U = 1 eV on V)", "before_relaxation": {"source": "a calculated one from the Alexandria database", "space_group": "C2/m", "cell": {"a": 9.913, "b": 5.855, "c": 5.713, "beta": 124.78}, "sites": [["Hf", "2a", 0, 0, 0], ["V", "2d", 0, 0.5, 0.5], ["F", "4i", 0.2437, 0, 0.1903], ["F", "8j", 0.0257, 0.243, 0.2701]]}}, "values": {"formation_energy_eV_per_atom": -3.683, "energy_above_hull_meV_per_atom": 0, "band_gap_eV": 3.12, "gap_is_direct": false, "least_direct_gap_eV": 3.24, "density_g_per_cm3": 4.33, "volume_Å3_per_atom": 16.48, "magnetic_order": "antiferromagnetic", "kind_of_order_is_decided_in_this_method": true, "net_moment_μB_per_formula_unit": 0.0, "formation_energy_with_spin_orbit_eV_per_atom": -3.681, "band_gap_with_spin_orbit_eV": 3.09, "dimensions_of_bonding": 3, "is_polar": false, "nearest_neighbours_Å": {"Hf–F": 2.0, "V–F": 2.07}, "neighbours": {"Hf": "6 F at 2.00 Å [HfF₆ octahedron]", "V": "6 F at 2.07 Å [VF₆ octahedron]", "F1": "1 Hf at 2.00 Å and 1 V at 2.07 Å (Hf–F–V 162°)", "F2": "1 Hf at 2.00 Å and 1 V at 2.07 Å (Hf–F–V 167°)"}, "lowest_mixture_of_other_formulas": [{"formula": "HfF4", "space_group": "P4_2/m", "share_of_atoms": 0.625, "formation_energy_eV_per_atom": -4.093, "structure_is_by_analogy": true}, {"formula": "VF2", "space_group": "P4_2/mnm", "share_of_atoms": 0.375, "formation_energy_eV_per_atom": -2.998, "structure_is_from": "the Materials Project"}], "energy_above_that_mixture_meV_per_atom": -1}, "measured": ["Measured on HfVF6 (Fm-3m): volume 16.25 Å³/atom (diffraction)."], "notes_on_the_results": {"notes": ["DFT reaches this structure both by itself and after a learned potential has taken the relaxation's first steps. No distortion of lower symmetry was looked for, except any that an order of spins or orbitals brings, so the crystal may be unstable against one.", "Through its 6 F, Hf shares corners with 6 V. Through its 6 F, V shares corners with 6 Hf.", "The HfF₄ in the mixture lies 6 meV per atom below a measured form, which is in space group C2/c (COD 1539700).", "Another structure of this formula, a measured one (COD 1532184) in space group Fm-3m, is level with the crystal, and its volume is about 2% larger.", "Occupations of the d shells' natural orbitals, out of 1 for each spin, with U = 1 eV on V: V, majority 0.99 × 3, 0.10 × 2 and minority 0.09 × 2, 0.03 × 3."]}, "run_times": {"relaxation_and_ground_state": ["The learned potential PET-OMat, first guess at the structure, which DFT may not use (8 atoms): 12 s on 4 vCPUs (AMD EPYC).", "r²SCAN+U single point, 18 runs: from 8 s (8 atoms, 4×4×4 k-mesh, light settings) to 19 s (16 atoms, 32 k-points, spin-polarised, light settings) on 4 vCPUs (AMD EPYC), summing to 3.8 min.", "r²SCAN+U single point, 6 runs (spin-polarised): from 9 s (8 atoms, 300 k-points) to 22 s (16 atoms, 192 k-points) on 16 vCPUs (AMD EPYC), summing to 87 s.", "r²SCAN+U relaxation, 2 runs (8 atoms, 4×4×4 k-mesh, spin-polarised): 6 s (2 steps) and 18 s (11 steps) on 16 vCPUs (AMD EPYC).", "r²SCAN+U relaxation (8 atoms, 48 k-points, spin-polarised, 5 steps): 15 s on 4 vCPUs (AMD EPYC).", "r²SCAN+U single point with band energies, 3 runs (16 atoms, spin-polarised): from 9 s (24 k-points, bands at 14 k-points) to 34 s (192 k-points, bands at 130 k-points) on 16 vCPUs (AMD EPYC), summing to 65 s.", "r²SCAN+U+SOC single point with band energies (16 atoms, 24 k-points, bands at 14 k-points): 20 s on 16 vCPUs (AMD EPYC).", "Together these used 69 vCPU-minutes."]}}